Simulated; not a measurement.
{"formula": "GeSb2Te4", "space_group": "R-3m", "property": "a calculation that gave no result", "of": {"calculation": "a search for hops in a learned potential", "settings": {"ion": "Te", "by": "interstitial"}}, "method": {"name": "a search for hops in a learned potential, for the crystal as relaxed in r²SCAN+rVV10", "program": "UPET 0.3.1, and the DFT code"}, "notes": ["The remaining notes are on the crystal's structure and ground state.", "Without spin–orbit coupling, a narrow gap in r²SCAN+rVV10 of a compound of Sb, Te, Hg or Tl can be too wide as well as too narrow.", "With spin–orbit coupling a gap in r²SCAN+rVV10 is usually too narrow, so it needn't be nearer the real one than the gap without."], "structure": {"cell": {"a": 4.26, "c": 41.376}, "sites": [["Ge", "3a", 0, 0, 0], ["Sb", "6c", 0, 0, 0.4224], ["Te", "6c", 0, 0, 0.1302], ["Te", "6c", 0, 0, 0.2928]], "relaxed_in": "r²SCAN+rVV10", "starting_structure": "a calculated one from the Alexandria database"}, "ground_state": {"method": "r²SCAN+rVV10", "program": "dft", "energy_above_hull_meV_per_atom": 8, "magnetic_order": "none"}, "notes_on_the_results": {"notes": ["No barrier is given for interstitial Te, since the learned potential PET-MAD lets the extra Te bond to another, as a neutral atom would and an ion wouldn't, so it may have missed the ion's own hops. So DFT had no sound path to calculate. The search ran in the learned potential PET-MAD, in a supercell of 112 atoms that repeats every 16.9 Å, with the crystal's lattice held. The interstitial and its saddles were then relaxed again in a cell of 224 atoms (17.0 Å), whose energies are given. The potential has no notion of charge. The interstitial can rest in several forms. Form A is a pair of Te atoms 2.71 Å apart that share one Te1 site. Form B, which is 0.01 eV higher, is at (0.18, 0.36, 0.19), with 1 Sb at 2.84 Å and 3 Te at 2.87 to 3.15 Å. Form C, which is 0.43 eV higher, is at (0.33, 0.67, 0.17), with 2 Sb at 3.44 Å and 6 Te at 3.05 Å. Form D, which is 0.57 eV higher, is at (0.25, 0.13, 0.17), with 5 Sb at 4.01 to 4.66 Å, 2 Te at 2.68 to 2.80 Å and 4 more Te at 3.39 to 3.78 Å. Energies are counted from the interstitial's lowest form. The interstitial's lowest hops are one from form A to form A, of 1.23 Å along a, with its saddle at 0.06 eV; one from form A to form A, in which 2 atoms move together, by 0.80 and 0.80 Å, at 0.07 eV; one from form A to form B, of 1.19 Å, at 0.11 eV. Of 9 candidate hops, 3 were followed to a saddle. As the potential relaxes them, without DFT, the hops that it followed to a saddle cross the crystal in the ab plane at 0.11 eV. That figure doesn't count as a value. Every barrier, place, length and energy here, but the perfect crystal's, comes from structures that the learned potential relaxed and DFT didn't. In the supercell the potential has 0.10 eV for the saddle that limits its own easiest path, and on the same structures, with no atom moved, a second potential, PET-OMat, has 0.10 eV."]}, "run_times": {"this_calculation": ["The learned potential PET-MAD, relaxations and nudged elastic bands for an interstitial's hops (113 atoms, at least 3 paths, minima and saddles relaxed again with 225 atoms): 2.0 min on 16 vCPUs (Intel Xeon)."]}}